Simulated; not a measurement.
{"formula": "Sr5V3O12Cl", "space_group": "P6_3/m", "property": "Bader charges", "method": {"name": "r²SCAN, with Bader's analysis of the density", "program": "our DFT code", "known_error": "In our tests on over 100 crystals, our DFT code's and VASP's mean charges of an element differed by 0.01 e in the median, and by about 0.3 e at most, in perchlorates, where our DFT code's match a calculation with all the electrons."}, "notes": ["A Bader charge is not an oxidation state: in a salt it's usually smaller, and in an alloy it also counts how the atoms share the space.", "Our own script averages the atoms' charges, and gives any maximum of the density on a bond between two like atoms of a non-metal or metalloid to those atoms.", "The remaining notes are on the crystal's structure and ground state.", "In our tests on thirteen oxides of pentavalent V, the gap in r²SCAN was from 13% narrower than the measured one to 30% wider, and more often wider."], "structure": {"cell": {"a": 10.236, "c": 7.278}, "sites": [["Sr", "4f", "1/3", "2/3", -0.0024], ["Sr", "6h", 0.2516, -0.0007, 0.25], ["V", "6h", 0.0337, 0.6267, 0.25], ["O", "6h", 0.1298, 0.5287, 0.25], ["O", "6h", 0.4884, 0.3301, 0.25], ["O", "12i", 0.0956, 0.7424, 0.0637], ["Cl", "2b", 0, 0, 0]], "relaxed_in": "r²SCAN", "starting_structure": "a measured one from the Crystallography Open Database"}, "values": {"mean_charges_e": {"Sr": 1.67, "V": 2.23, "O": -1.18, "Cl": -0.83}, "mean_basin_volumes_Å3": {"Sr": 17.1, "V": 7.5, "O": 16.1, "Cl": 29.0}}, "ground_state": {"method": "r²SCAN", "program": "our DFT code", "energy_above_hull_meV_per_atom": 0, "magnetic_order": "none"}, "run_times": {"this_property": ["Our DFT code, r²SCAN single point with Bader charges (42 atoms, 80 k-points): 19 s on 16 vCPUs (AMD EPYC)."]}}